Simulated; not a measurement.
{"formula": "Ag5(BF4)2F4", "space_group": "P-1", "property": "magnetic ordering temperature, exchange couplings and magnons", "method": {"name": "r²SCAN fit to collinear orders' energies, with a classical Monte Carlo", "program": "The DFT code and UppASD 6.0.2", "known_error": "Our tests had too few crystals with such spins to give its error."}, "notes": ["The couplings are from the energies of collinear orders, with the relaxed crystal held. 14 runs were made, in cells of up to 38 atoms. The k-meshes have 40 to 48 points.", "The magnons are from linear spin-wave theory without anisotropy.", "The Curie–Weiss temperature is much rougher than an ordering temperature, and can have the wrong sign where couplings compete.", "A coupling's neighbours are the number of such pairs that an atom of its first site has, on average.", "With the same couplings, quantum spins S would have mean-field and Curie–Weiss temperatures (S + 1)/S times as large as these classical ones.", "An element's sites are numbered as they come in the structure.", "The remaining notes are on the crystal's structure and ground state.", "r²SCAN can choose the wrong magnetic order, or give one to a crystal that really has none."], "caution": "Some of these results are doubtful; see the notes after them.", "structure": {"cell": {"a": 6.664, "b": 6.765, "c": 6.704, "alpha": 64.77, "beta": 68.29, "gamma": 71.3}, "sites": [["Ag", "1a", 0, 0, 0], ["Ag", "2i", 0.0849, 0.3416, 0.3177], ["Ag", "2i", 0.4454, 0.7853, 0.1844], ["B", "2i", 0.388, 0.7419, 0.6865], ["F", "2i", 0.0716, 0.7107, 0.2816], ["F", "2i", 0.2335, 0.8698, 0.5604], ["F", "2i", 0.193, 0.148, 0.0657], ["F", "2i", 0.2972, 0.5678, 0.8736], ["F", "2i", 0.4407, 0.8747, 0.765], ["F", "2i", 0.4206, 0.3482, 0.4526]], "relaxed_in": "r²SCAN", "starting_structure": "a calculated one from the Alexandria database"}, "values": {"neel_temperature_K": 9.1, "mean_field_temperature_K": 17, "curie_weiss_temperature_K": -14, "model_keeps_the_order": true, "magnon_bandwidth_meV": 9.3, "fastest_magnon_speed_km_per_s": 7.3, "slowest_magnon_speed_km_per_s": 0.81, "mean_spins_with_what_they_induce_μB": {"Ag1": 1.0}, "chief_couplings": [{"pair": "Ag1–Ag1", "distance_Å": 6.66, "neighbours": 2, "spins": "opposed", "J_meV": -0.04}, {"pair": "Ag1–Ag1", "distance_Å": 6.7, "neighbours": 2, "spins": "opposed", "J_meV": -1.09}, {"pair": "Ag1–Ag1", "distance_Å": 6.76, "neighbours": 2, "spins": "parallel", "J_meV": 0.16}, {"pair": "Ag1–Ag1", "distance_Å": 7.21, "neighbours": 2, "spins": "opposed", "J_meV": -0.88}, {"pair": "Ag1–Ag1", "distance_Å": 7.5, "neighbours": 2, "spins": "parallel", "J_meV": -0.01}]}, "ground_state": {"method": "r²SCAN", "program": "dft", "energy_above_hull_meV_per_atom": 14, "magnetic_order": "antiferromagnetic"}, "notes_on_the_results": {"notes": ["They are fitted to E = −Σ J e·e over pairs of unit vectors, so a positive J favours parallel spins. There are 6 couplings, out to 7.8 Å, which take in those of longer bonds. Of the couplings, 1 is too small to tell from none, and taken as none. The fit misses the energies by 0.01 meV per spin, where those energies span 4.0 meV per spin. Divalent silver is like divalent copper, for which KCuF₃ came out over four times too warm, and it has hardly been tested here.", "All of one atom's couplings add up to: Ag1 +4.30 meV. In such a sum each counts as positive where it favours this order. In the model, parallel spins lie 4.0 meV per spin above this order, with the structure held.", "In the model this order is stable against every small turn, so no spiral, canting or other order lies lower.", "In one direction its order has next to no stiffness, since its layers or chains are hardly coupled or since couplings cancel, and a lone layer or chain of such spins never quite orders. So the Monte Carlo's figure is only an estimate: the temperature at which the order spreads across the finite sample that was simulated, or across one of its layers. Whether and where the real crystal orders would depend on its anisotropy and on quantum fluctuations, which are left out.", "The remaining notes are on the crystal's structure and ground state.", "The crystal's relaxation moved far from the starting structure.", "Without a U, the gap in r²SCAN of a compound with moments on an open d shell can be several times too narrow."]}, "run_times": {"this_property": ["r²SCAN single point, 14 runs (38 atoms, spin-polarised): from 18 s to 40 s (both of those: 40 k-points) on 16 vCPUs (AMD EPYC), summing to 6.5 min.", "UppASD, classical Heisenberg Monte Carlo temperature scan with the model's ground state and spin waves (2 spins and 10 couplings per cell, supercells of some thousands of spins): 39 s on 16 vCPUs (AMD EPYC).", "Together these used 1.9 vCPU-hours."]}}